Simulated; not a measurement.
{"formula": "Mg2Cu2Zn", "space_group": "Immm", "property": "Bader charges", "method": {"name": "r²SCAN, with Bader's analysis of the density", "program": "our DFT code", "known_error": "In our tests on over 100 crystals, our DFT code's and VASP's mean charges of an element differed by 0.01 e in the median, and by about 0.3 e at most, in perchlorates, where our DFT code's match a calculation with all the electrons."}, "notes": ["A Bader charge is not an oxidation state: in a salt it's usually smaller, and in an alloy it also counts how the atoms share the space.", "Our own script averages the atoms' charges, and gives any maximum of the density on a bond between two like atoms of a non-metal or metalloid to those atoms.", "Electrons between the atoms, as in an electride, count as an atom's unless the density has a maximum there."], "structure": {"cell": {"a": 4.05, "b": 5.076, "c": 7.734}, "sites": [["Mg", "4i", 0, 0, 0.3059], ["Cu", "4g", 0, 0.2622, 0], ["Zn", "2b", 0, 0.5, 0.5]], "relaxed_in": "r²SCAN", "starting_structure": "a calculated one from the Alexandria database"}, "values": {"mean_charges_e": {"Mg": 1.54, "Cu": -1.27, "Zn": -0.55}, "mean_basin_volumes_Å3": {"Mg": 6.7, "Cu": 23.0, "Zn": 20.2}}, "ground_state": {"method": "r²SCAN", "program": "our DFT code", "energy_above_hull_meV_per_atom": 65, "magnetic_order": "none"}, "run_times": {"this_property": ["Our DFT code, r²SCAN single point with Bader charges (5 atoms, 1,152 k-points): 35 s on 4 vCPUs (Intel Xeon)."]}}